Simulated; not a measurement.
{"formula": "K3GaTe3", "space_group": "P2_1/c", "property": "surface energy and band edges", "of": {"face": "(0 1 0)", "termination": "Te, with Ga at 0.09 Å beneath it as cut"}, "method": {"name": "r²SCAN+rVV10 on a slab", "program": "dft"}, "notes": ["The cut breaks 10.5 K–Te (3.49 to 3.95 Å) and 2.6 Ga–Te (2.66 Å) bonds per nm², for the two new faces together.", "The slab is bare and stoichiometric. A learned potential (PET-OMat) chose its cut and starting positions, from which r²SCAN+rVV10 relaxed it.", "The values leave out spin–orbit coupling.", "The remaining notes are on the crystal's structure and ground state.", "The gap in r²SCAN+rVV10 is typically 20 to 30% too narrow, by our tests.", "With spin–orbit coupling a gap in r²SCAN+rVV10 is usually too narrow, so it needn't be nearer the real one than the gap without."], "caution": "Some of these results are doubtful; see the notes after them.", "structure": {"cell": {"a": 8.566, "b": 13.507, "c": 11.19, "beta": 127.26}, "sites": [["K", "4e", 0.1214, 0.1876, 0.4106], ["K", "4e", 0.3357, 0.5948, 0.1012], ["K", "4e", 0.3585, 0.6117, 0.5241], ["Ga", "4e", 0.066, 0.5659, 0.6664], ["Te", "4e", 0.1354, 0.0596, 0.7309], ["Te", "4e", 0.1656, 0.1116, 0.13], ["Te", "4e", 0.3604, 0.6888, 0.8177]], "relaxed_in": "r²SCAN+rVV10", "starting_structure": "a calculated one from the Materials Project", "slab": {"atoms": 28, "thickness_A": 13.5, "surface_cell": {"a": 8.57, "b": 9.08, "gamma": 78.6}}}, "values": {"surface_energy_J_per_m2": null, "ionisation_energy_eV": null, "electron_affinity_eV": null}, "ground_state": {"method": "r²SCAN+rVV10", "program": "dft", "energy_above_hull_meV_per_atom": 5, "magnetic_order": "none"}, "notes_on_the_results": {"notes": ["More than 3.5 Å below the face, neighbouring atoms move 0.5 Å against each other as the slab relaxes, so it may no longer be a piece of this crystal. So its figures are unreliable, and none is given as a value.", "The remaining notes are on the crystal's structure and ground state.", "The crystal lies 5 meV per atom above another structure of this formula, one from Alexandria in space group Cmce.", "The ground state's band edges weren't searched for again with spin–orbit coupling, so its gap with that may be too wide."], "on_the_method": {"known_error": "None applies, since it gives no value."}}, "run_times": {"this_property": ["The learned potential PET-OMat, first guess at the structure, which DFT may not use (28 atoms): 13 s on 4 vCPUs (Intel Xeon).", "The learned potential PET-OMat, screening and relaxations of candidate slabs, 4 runs: from 67 s (at most 128 atoms, 1 face) to 16 min (at most 128 atoms, 13 faces) on 16 vCPUs (AMD EPYC), summing to 27 min.", "r²SCAN+rVV10 relaxation in a fixed cell, 8 runs (cell with vacuum): from 27 s (28 atoms, 4 k-points, 6 steps) to 2.1 min (84 atoms, 4 k-points, 5 steps) on 16 vCPUs (Intel Xeon), summing to 8.8 min.", "r²SCAN+rVV10 single point, 13 runs: from 15 s (28 atoms, 24 k-points) to 2.4 min (84 atoms, 6 k-points, cell with vacuum) on 16 vCPUs, summing to 10 min.", "r²SCAN+rVV10 single point (28 atoms, 4 k-points, cell with vacuum): 63 s on 4 vCPUs (Intel Xeon).", "r²SCAN+rVV10 single point with band energies, 4 runs: from 18 s (28 atoms, 12 k-points, bands at 1 k-point) to 4.4 min (84 atoms, 6 k-points, bands at 17 k-points, cell with vacuum) on 16 vCPUs (Intel Xeon), summing to 12 min.", "r²SCAN+rVV10 single point with band energies (28 atoms, 8 k-points, bands at 1 k-point): 52 s on 4 vCPUs (Intel Xeon).", "HSE06 single point with band energies (28 atoms, 6 k-points, bands at 1 k-point): 19 s on 32 vCPUs (Intel Xeon).", "HSE06 single point, 3 runs (cell with vacuum): from 2.0 min (28 atoms, 4 k-points) to 4.2 min (56 atoms, 2 k-points) on 16 vCPUs (Intel Xeon), summing to 8.5 min.", "Together these used 18 vCPU-hours.", "These runs were for 5 cuts of its faces together."]}}